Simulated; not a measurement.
{"formula": "Sc2Hf3Fe2", "space_group": "C2/m", "property": "magnetic moments under pressure", "method": {"name": "r²SCAN, from cells of slightly less and more volume with the shape and atoms relaxed, at 0 K", "program": "dft", "known_error": "In our tests of r²SCAN on three strongly magnetic metals, the net moment's fall with pressure was within 12% of the measured one in two of them, but three times too small in YFe₂, and in 29 crystals whose d ln m/d ln V was 1 or more, another meta-GGA found no magnetic order in half, and typically differed by a factor of two in the rest."}, "notes": ["The values leave out spin–orbit coupling.", "The remaining notes are on the crystal's structure and ground state.", "r²SCAN puts the magnetic metals Cr, Fe and Co too low in energy beside many of their compounds, so one that has been made can seem unstable, most of all where that element is among its competing phases.", "r²SCAN can give a metal moments that are too large, or that the real one lacks, and can choose the wrong order."], "structure": {"cell": {"a": 11.033, "b": 3.334, "c": 8.21, "beta": 116.68}, "sites": [["Sc", "4i", 0.3435, 0, 0.1897], ["Hf", "2a", 0, 0, 0], ["Hf", "4i", 0.1176, 0, 0.4377], ["Fe", "4i", 0.3259, 0, 0.7613]], "relaxed_in": "r²SCAN", "starting_structure": "a calculated one from the Alexandria database"}, "values": {"log_moment_slope_with_log_volume": 2.88, "hydrostatic_bulk_modulus_GPa": 94.2}, "ground_state": {"method": "r²SCAN", "program": "dft", "energy_above_hull_meV_per_atom": 111, "magnetic_order": "antiferromagnetic"}, "notes_on_the_results": {"notes": ["With 2% less and more volume (steps of 0.02 in ln V), and the shape and atoms relaxed, in the same magnetic order, the pressure changes by +1.96 and −1.81 GPa, which is a bulk modulus of 94.2 GPa. Each 1% of volume changes a by 0.39%, b by 0.32% and c by 0.29%, and the angles too.", "The integral of the spin density's size, which is 0.58 μB per atom, changes by −5.72% when squeezed and by +5.79% when stretched, so d ln m/d ln V is 2.88."]}, "run_times": {"this_property": ["r²SCAN relaxation in a fixed cell, 9 runs (7 atoms, 735 k-points, spin-polarised): from 42 s (1 step) to 6.2 min (4 steps) on 16 vCPUs, summing to 26 min."]}}